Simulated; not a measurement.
{"formula": "AgAlP2S6", "space_group": "Fdd2", "property": "point defect", "of": {"defect": "O on S's site", "site": ["S", "16b", 0.0297, 0.265, 0.6643]}, "method": {"name": "HSE06 supercell at one k-point, with the atoms held where r²SCAN left them after a search in PBEsol, and corrected for its size", "program": "VASP 6.6.1, with our DFT code for the band gap and the permittivities, and pydefect 0.10.1 for the correction"}, "notes": ["An electron that might trap itself beside it wasn't sought.", "The remaining notes are on the crystal's structure and ground state.", "r²SCAN puts Cu's and Ag's filled d levels too high, so such a compound's gap is typically 0.6 to 1.1 eV too narrow, and can close."], "caution": "Some of these results are doubtful; see the notes after them.", "values": {"stable_charges": null, "transition_levels": null}, "structure": {"cell": {"a": 7.941, "b": 10.835, "c": 20.786}, "sites": [["Ag", "8a", 0, 0, 0], ["Al", "8a", 0, 0, 0.3304], ["P", "16b", 0.1132, 0.4408, 0.671], ["S", "16b", 0.0054, 0.2762, 0.8421], ["S", "16b", 0.0205, 0.2442, 0.5043], ["S", "16b", 0.0297, 0.265, 0.6643]], "relaxed_in": "r²SCAN", "starting_structure": "a guess, made by putting other elements into another crystal's structure, and relaxing or resizing it with learned potentials"}, "ground_state": {"method": "r²SCAN", "program": "our DFT code", "energy_above_hull_meV_per_atom": 0, "magnetic_order": "none"}, "notes_on_the_results": {"notes": ["Charges from +2 to −2 were calculated, in a supercell of 60 atoms whose images lie 10.8 Å apart. There, at one mean-value k-point, away from Γ, VASP relaxed 18 defect structures with PBEsol, and then, with r²SCAN, the best at each charge that the defect held. A relaxation stops, often at its first step in the second functional, once it is predicted to gain under 4 meV more in the first or 8 meV in the second, and that gain is counted. One that runs out of steps may have up to 50 meV left. The size correction (after Kumagai and Oba) uses a static permittivity of 7.4 to 12.9 by axis. Of three sites it is on the one that is lowest at a charge of 0, by 0.05 and 0.07 eV in PBEsol. Its other charges were started only there, and on another site its levels may differ.", "VASP then ran HSE06 on four of the defect's structures and on the perfect cell, with the atoms held. Those are the states that were stable in r²SCAN or might become so, and the hybrid hasn't tested any other charge. The valence-band top is the perfect cell's highest level, moved by r²SCAN's step from its k-point to the true top, and the gap of 3.2 eV is HSE06's by our DFT code.", "Its levels in HSE06 aren't settled, since the study in r²SCAN, with self-interaction taken out, traps a hole on it, and the hybrid binds it less than that study does, and by under 0.6 eV if at all, on a structure from that study.", "Counting from the valence-band top, the study from r²SCAN's energies, in the same gap, has (+1/0) at 0.36 eV; (0/−2) at 2.90 eV. That study's energy at a charge of +1 isn't plain r²SCAN's, whose self-interaction tends to spread a carrier. The trapped hole's energy is taken from its orbital, as calculated in the same structure without that carrier. Not all of that study's levels are settled.", "These further numbers aren't settled. By HSE06's own states, at +1, 0, −1 and −2, (+1/0) lies 0.15 eV above the valence-band top, and (0/−2) lies 0.23 eV below the conduction-band bottom. The energy of so spread a hole depends on the cell. At its one k-point, the perfect crystal's highest filled level lies 0.09 eV below the valence-band top, and the hole gains up to 0.10 eV by exchange with itself.", "The remaining notes are on the crystal's structure and ground state.", "Only estimates put some other structures of this formula higher, so one may still be lower. They rest on stored DFT results in our DFT code's r²SCAN+rVV10, shifted by a fit to the scale of our DFT code's r²SCAN. Only the shift depends on structures that a learned potential relaxed."], "on_the_method": {"known_error": "This sort of defect wasn't checked systematically, but donors' levels deeper than 0.1 eV were 0.3 eV from measured ones on average, and anion vacancies' 0.5 eV."}}, "run_times": {"this_property": ["Our DFT code, r²SCAN single point (20 atoms, 32 k-points): 20 s on 4 vCPUs (Intel Xeon).", "Our DFT code, HSE06 single point with band energies (20 atoms, 32 k-points, bands at 1 k-point): 3.0 min on 16 vCPUs (Intel Xeon).", "Our DFT code, r²SCAN single point with band energies (20 atoms, 63 k-points, bands at 4 k-points): 21 s on 4 vCPUs (Intel Xeon).", "Our DFT code, r²SCAN DFPT Γ-point phonons, permittivity and Born charges with their ground state (20 atoms, 32 k-points, further k-points of its own for the field's response): 69 s on 16 vCPUs (Intel Xeon).", "pydefect, finite-size charge corrections, 33 runs: 2 to 4 s each on 4 vCPUs (AMD EPYC), summing to 98 s.", "Its runs, timed or not, include those on the perfect crystal, and the semilocal search for the defect's structures."]}}